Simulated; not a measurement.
{"formula": "Al2Si2O7", "space_group": "C2/m", "property": "point defect", "of": {"defect": "V on Al's site"}, "method": {"name": "r²SCAN supercell at one k-point, searched from several starting structures in PBEsol, corrected for its size, and set against HSE06's band edges", "program": "VASP 6.6.1, with our DFT code for the band edges and the permittivity, and pydefect 0.10.1 for the correction", "known_error": "Twenty-nine levels of Ti to Cu, nearly all in tetrahedral semiconductors, were 0.2 eV from measured ones on average, but both in gaps of over 3.5 eV were 0.8 too high; formation energies were 0.5 eV off for Schottky and Frenkel pairs, nearly all in halides, and a like calculation of neutral oxygen vacancies was 0.8 eV off."}, "notes": ["Charges from +2 to −4 were calculated, in a supercell of 88 atoms whose images lie 9.7 Å apart. There, at one mean-value k-point, away from Γ, VASP relaxed 38 defect structures with PBEsol, and then, with r²SCAN, the best at each charge that the defect held. A relaxation stops, often at its first step in the second functional, once it is predicted to gain under 4 meV more in the first or 8 meV in the second, and that gain is counted. One that runs out of steps may have up to 50 meV left. The size correction (after Kumagai and Oba) uses a static permittivity of 7.7 to 18.7 by axis.", "Only the nearest neighbours are listed, so longer bonds may be left out.", "The remaining notes are on the crystal's structure and ground state.", "The gap in r²SCAN is typically 20 to 30% too narrow, by our tests."], "caution": "Some of these results are doubtful; see the notes after them.", "structure": {"cell": {"a": 6.014, "b": 7.963, "c": 4.63, "beta": 104.07}, "sites": [["Al", "4g", 0, 0.3137, 0], ["Si", "4i", 0.233, 0, 0.4004], ["O", "2c", 0, 0, 0.5], ["O", "4i", 0.413, 0, 0.7333], ["O", "8j", 0.2307, 0.1702, 0.2038]], "relaxed_in": "r²SCAN", "starting_structure": "a calculated one from the Open Quantum Materials Database"}, "values": {"stable_charges": null, "transition_levels": null, "formation_energy_with_fermi_level_at_valence_band_top_eV": null, "formation_energy_with_fermi_level_in_mid_gap_eV": null}, "ground_state": {"method": "r²SCAN", "program": "our DFT code", "energy_above_hull_meV_per_atom": 81, "magnetic_order": "none"}, "notes_on_the_results": {"notes": ["The perfect crystal gains by a distortion that a defect or a carrier set off in another calculation, so it is probably unstable at 0 K, and these numbers are for the undistorted form.", "The band edges are HSE06's, by our DFT code, 7.3 eV apart. Aligned by the mean electrostatic potential, HSE06's valence-band top lies 0.89 eV below r²SCAN's, and its conduction-band bottom 0.18 eV above r²SCAN's, whose gap is 6.23 eV with the supercell's settings. Unless it is said below, a deep level stays put while those edges move, so its depth changes by that edge's shift.", "The defect's levels aren't settled, since at a charge of −3 and −4 the whole cell rearranged. Started from the same rearrangement, the perfect supercell gains nothing that matters in PBEsol, so the rearrangement is the defect's own, and reaches too far for this cell.", "The study goes on without counting those runs of the defect, so none of the numbers below is settled. That leaves no calculated state at a charge of −3 and −4, though one there may be stable. It may lie far lower, so any formation energy below may be far too high, and any charge beyond those that were calculated is a guess. As the Fermi level rises through the gap, the defect's charge goes from +2 to +1, then 0, then −1. (+2/+1) lies 1.69 eV above the valence-band top and 5.60 eV below the conduction-band bottom. (+1/0) lies 3.04 eV above the valence-band top and 4.25 eV below the conduction-band bottom. (0/−1) lies 4.84 eV above the valence-band top and 2.46 eV below the conduction-band bottom.", "At a charge of +2, it has 6 O at 1.69 to 2.04 Å, where Al had 6 O at 1.87 to 2.07 Å. At a charge of +1, with one unpaired electron and 89% of the atoms' spin on one V, it has 6 O at 1.72 to 2.17 Å, where Al had 6 O at 1.87 to 2.07 Å. At a charge of 0, with two unpaired electrons and 98% of the atoms' spin on one V, it has 6 O at 1.98 to 2.15 Å, where Al had 6 O at 1.87 to 2.07 Å. At a charge of −1, with three unpaired electrons and 98% of the atoms' spin on one V, it has 6 O at 2.09 to 2.22 Å, where Al had 6 O at 1.87 to 2.07 Å.", "Formation energy, not settled: 0.08 eV with the Fermi level in mid-gap (−4.66 eV at the valence-band top and −2.38 eV at the conduction-band bottom), under the conditions of growth that favour the defect most, with chemical potentials, counted from the elements at 0 K, of −1.43 eV for V and −3.09 eV for Al, in equilibrium with solid SiO₂ from the Materials Project, solid Al₂SiO₅ from the Materials Project and solid V₂O₃ from the Materials Project. Where the energy is below zero, the defect would form until it had moved the Fermi level. These energies put the crystal 81 meV per atom above its competing phases of other formulas, so it is taken as level with them, which narrows the chemical potentials' range or fixes them.", "At a charge of +1 the defect can capture an electron from the conduction-band bottom, which frees 4.25 eV. Its luminescence isn't settled, since its levels aren't, so these numbers are only for information. The atoms then move, by 6.4 amu^½ Å in mass-weighted distance, and give 1.43 eV to phonons, so the emission peaks at 2.82 eV. Of that relaxation, 0.52 eV is the correction for the cell's size, mostly for the ions' polarisation beyond it. The motion and its forces are only those within the cell. By the forces that set off that motion, the phonons' mean energy is 96 meV, and so the Huang–Rhys factor is 15. That makes the band 0.87 eV wide at half its height in the cold, and 0.89 eV at 300 K. The two states' parabolas cross 1.4 eV up, which is the classical barrier to capture without light. Any error in HSE06's gap passes into these energies.", "At a charge of −3 and −4 at least one starting structure didn't settle, or rearranged the whole cell, and is left out. Where V has a partly filled d or f shell, its levels are less sure, since r²SCAN misplaces such a shell.", "These further numbers aren't settled. States at a charge of −3 and −4 aren't counted, since the whole cell rearranged. If they are counted, then by r²SCAN's own states, at +2, +1, 0, −1, −2, −3 and −4, (−1/−3) lies 0.76 eV below the conduction-band bottom, and the uncounted state at a charge of −4 misses being stable by 0.57 eV.", "The remaining notes are on the crystal's structure and ground state.", "Another structure of this formula, one from the Materials Project in space group C2/c, lies 73 meV per atom below the crystal."]}, "run_times": {"this_property": ["Our DFT code, r²SCAN single point (11 atoms, 80 k-points): 5 s on 4 vCPUs (AMD EPYC).", "Our DFT code, HSE06 single point with band energies (11 atoms, 48 k-points, bands at 1 k-point): 17 s on 16 vCPUs (AMD EPYC).", "Our DFT code, r²SCAN single point with band energies (11 atoms, 192 k-points, bands at 4 k-points): 8 s on 4 vCPUs (AMD EPYC).", "Our DFT code, r²SCAN DFPT Γ-point phonons, permittivity and Born charges with their ground state (11 atoms, 80 k-points, further k-points of its own for the field's response): 12 s on 16 vCPUs (AMD EPYC).", "pydefect, finite-size charge corrections, 40 runs: 2 to 3 s each on 4 vCPUs, summing to 1.7 min.", "Its runs, timed or not, include those on the perfect crystal, and any on an element, but not those behind its hull of competing phases."]}}